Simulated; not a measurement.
{"formula": "Nb5B6", "space_group": "Cmmm", "property": "vacancy", "of": {"defect": "B vacancy", "site": ["B", "4j", 0, 0.4604, 0.5], "charge": 0}, "method": {"name": "r²SCAN supercell, relaxed in a fixed cell", "program": "dft", "known_error": "In 25 pure metals the vacancy's energy was 0.3 eV from the measured one on average and up to 1.1 eV off; no alloy or metallic compound was checked, and of magnetic compounds only two oxides, whose O vacancies were 0.3 and 0.9 eV too high."}, "notes": ["It is in a supercell of 99 atoms that repeats every 9.5 Å.", "In the compound the chemical potential of B is at most its element's, and wherever it is lower, the vacancy costs less by as much.", "An element's sites are numbered in the order in which the structure lists them."], "structure": {"cell": {"a": 3.155, "b": 22.804, "c": 3.304}, "sites": [["Nb", "2a", 0, 0, 0], ["Nb", "4i", 0, 0.3858, 0], ["Nb", "4j", 0, 0.1943, 0.5], ["B", "4i", 0, 0.2726, 0], ["B", "4j", 0, 0.0818, 0.5], ["B", "4j", 0, 0.4604, 0.5]], "relaxed_in": "r²SCAN", "starting_structure": "a calculated one from the Materials Project"}, "values": {"formation_energy_with_its_atom_put_in_its_element_eV": 1.53, "the_same_with_no_atom_moved_eV": 1.6, "element_as": "α-rhombohedral B (space group R-3m)", "change_of_net_moment_muB": 0.0}, "ground_state": {"method": "r²SCAN", "program": "dft", "energy_above_hull_meV_per_atom": 0, "magnetic_order": "none"}, "notes_on_the_results": {"notes": ["Of the sites that DFT relaxed, the cheapest is B3.", "Relaxing moves the nearest atoms: 3 B by 0.04 Å outwards on average.", "A learned potential (PET-OMat) gave DFT its first guesses, and found no other low minimum by pushing the atoms around this vacancy. Also relaxed: B2, 0.70 eV higher (its largest move is Nb's 0.05 Å); B1, 1.19 eV higher (its largest move is B's 0.07 Å)."]}, "run_times": {"this_property": ["The learned potential PET-OMat, relaxations of a supercell with a vacancy (98 atoms, 3 defect positions): 25 s on 16 vCPUs (Intel Xeon).", "r²SCAN relaxation in a fixed cell, 4 runs (3×3×3 k-mesh): from 3.2 min (98 atoms, 5 steps) to 6.5 min (98 atoms, 4 steps) on 16 vCPUs, summing to 19 min.", "r²SCAN single point, 11 runs: from 30 s (98 atoms, 3×3×3 k-mesh) to 10 min (98 atoms, 3×3×3 k-mesh, spin-polarised) on 16 vCPUs, summing to 42 min.", "r²SCAN single point (11 atoms, 243 k-points): 14 s on 4 vCPUs (Intel Xeon).", "Together these used 16 vCPU-hours.", "Its runs, timed or not, include those on the perfect crystal, but not any shared ones behind its element's energy."]}}